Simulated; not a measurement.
{"series": "CH3NHCH2CH2*, on the clean faces of conductors", "what_changes": "the face", "about": "These values are gathered from the members' own records, and the series may have further members that aren't given here. A pair of members is compared in the methods that have both. The methods disagree on it if two put it in opposite orders, each by more than any stated margin, and it's otherwise too close to tell if one is within that margin. Signs are counted likewise. A percentage is null where the mean size is within the margin. Agreement between methods doesn't show that they're right.", "quantities": [{"quantity": "the energy of 3 CH4(g) + NH3(g) → CH3NHCH2CH2* + 3.5 H2(g), in eV", "methods_and_checks": ["Plane-wave PAW DFT. rev-vdW-DF2 made the structures and vibrations, from starts that learned potentials proposed, and r²SCAN+rVV10, optB88-vdW and RPBE are single points on those structures. optB88-vdW is close kin to rev-vdW-DF2, so their agreement shows little, and RPBE has no dispersion, so it binds large fragments too weakly. A star marks what is adsorbed. Each fragment is alone in its cell on a clean face, where a film that grows is crowded and rough. Energies are electronic, with no zero-point energy unless they say so. Against 9 binding energies of H, O and small molecules on Ru, Rh and Ir, derived from measurements, the mean absolute error was 0.33 eV (29% of the mean size) in rev-vdW-DF2, 0.49 (43%) in r²SCAN+rVV10, 0.33 (29%) in optB88-vdW and 0.29 (25%) in RPBE. In rev-vdW-DF2, all of them were too strong. RPBE's error is mostly that of NH₃ and two alkanes, which it binds too weakly or not at all. In rev-vdW-DF2, 7 differences between them of over 0.2 eV (0.61 on average) were 25% off, and 100% had the right sign. So rev-vdW-DF2 missed our pass mark (0.2 eV and 25%, with differences under 50% off and 85% right in sign). Trends between faces are barely tested. No measured case had a halogen, a precursor or a large ligand, or was on Mo or a compound."], "members": [{"member": "Ni(111)", "rev-vdW-DF2": 1.83, "r²SCAN+rVV10": 2.02, "optB88-vdW": 1.76, "RPBE": 3.49}, {"member": "NiSi(111)", "rev-vdW-DF2": 0.99, "r²SCAN+rVV10": 1.05, "optB88-vdW": 0.96, "RPBE": 2.5}], "agreement": {"margin": 0.05, "all methods but RPBE": {"on_each_member's_sign": {"agree": 2, "disagree": 0}, "on_each_pair's_order": {"agree": 1, "disagree": 0}}, "all methods": {"on_each_member's_sign": {"agree": 2, "disagree": 0}, "on_each_pair's_order": {"agree": 1, "disagree": 0}}, "r²SCAN+rVV10 against rev-vdW-DF2": {"on_each_member's_sign": {"agree": 2, "disagree": 0}, "on_each_pair's_order": {"agree": 1, "disagree": 0}, "mean_difference": 0.125, "mean_absolute_difference_as_percent_of_the_mean_size": 8.9, "mean_absolute_difference_in_changes_between_members_as_percent_of_their_mean_size": 15.5}, "optB88-vdW against rev-vdW-DF2": {"on_each_member's_sign": {"agree": 2, "disagree": 0}, "on_each_pair's_order": {"agree": 1, "disagree": 0}, "mean_difference": -0.05, "mean_absolute_difference_as_percent_of_the_mean_size": 3.5, "mean_absolute_difference_in_changes_between_members_as_percent_of_their_mean_size": 4.8}, "RPBE against rev-vdW-DF2": {"on_each_member's_sign": {"agree": 2, "disagree": 0}, "on_each_pair's_order": {"agree": 1, "disagree": 0}, "mean_difference": 1.58, "mean_absolute_difference_as_percent_of_the_mean_size": 112.4, "mean_absolute_difference_in_changes_between_members_as_percent_of_their_mean_size": 17.9}}}]}